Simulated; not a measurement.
{"formula": "FeOCl", "space_group": "Pmmn", "property": "the elastic constants, and the bulk, shear and Young's moduli", "method": {"name": "small strains, starting from the crystal as relaxed in optB86b-vdW", "program": "VASP 6.6.1", "run_in": "optB86b-vdW", "as_run": ["VASP strained the relaxed crystal, in optB86b-vdW."], "by_quantity": ["bulk modulus: optB86b-vdW, Hill's mean"], "in_general": "The cell is strained slightly along each independent direction, its atoms are relaxed, and the elastic constants are read from the stresses, in the ground state's own method and magnetic order. The moduli are Hill's means for a dense polycrystal at 0 K. They say how a perfect crystal gives at first, and nothing of when it yields or breaks. Our DFT code, VASP or ABINIT gives the forces and stresses, and our own scripts fit the constants to them. Outside our DFT code they also relax the atoms, and they correct VASP's stress for its cutoff."}, "notes": ["VASP strained the relaxed crystal, in optB86b-vdW."], "caution": "Some of these results are doubtful; see the notes after them.", "structure": {"origin_choice": 2, "cell": {"a": 3.351, "b": 3.661, "c": 7.83}, "sites": [["Fe", "2a", 0.25, 0.25, 0.1209], ["O", "2b", 0.25, 0.75, 0.0521], ["Cl", "2b", 0.25, 0.75, 0.6684]], "relaxed_in": "optB86b-vdW", "starting_structure": "a measured one from the Crystallography Open Database"}, "values": {"bulk_modulus_in_GPa": 41, "shear_modulus_in_GPa": 25, "Young's_modulus_in_GPa": 63}, "notes_on_the_results": {"notes": ["Elastic constants in GPa (atoms relaxed under strains of about 1%, x along a and y in the plane of a and b, averaged over magnetic domains): C₁₁ = 129, C₁₂ = 53.0, C₁₃ = 16.1, C₂₂ = 144, C₂₃ = 13.1, C₃₃ = 33.3, C₄₄ = 12.9, C₅₅ = 15.8, C₆₆ = 46.7.", "A polycrystal, by Hill's mean: bulk modulus 41.0 GPa, shear modulus 25.4 GPa, Young's modulus 63.3 GPa, Poisson's ratio 0.24. The crystal is so anisotropic that the mean is only a rough guide, since Reuss's and Voigt's bounds put the bulk modulus between 29.8 and 52.3 GPa and the shear modulus between 20.9 and 30.0 GPa."]}, "run_times": {"this_calculation": ["The learned potential PET-OMat, finite-difference Hessian to precondition DFT's relaxation, 9 runs (12 atoms): 9 to 12 s each on 4 vCPUs (Intel Xeon), summing to 93 s.", "VASP, optB86b-vdW relaxation in a fixed cell for the elastic constants, 9 runs (12 atoms, 1,152 k-points, spin-polarised): from 53 min (2 steps) to 4.4 h (4 steps) on 16 vCPUs, summing to 20 h.", "VASP, optB86b-vdW single point for the elastic constants (12 atoms, 1,152 k-points, spin-polarised): 55 min on 16 vCPUs (AMD EPYC).", "Together these used 342 vCPU-hours."]}}